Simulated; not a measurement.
{"formula": "Ba3LaInW2O12", "space_group": "R3m", "property": "band gap", "method": {"name": "HSE06, without phonons or spin–orbit coupling, but for the values that name the coupling", "program": "dft"}, "notes": ["HSE06's band edges were sought on its k-mesh, at points where the ground state's bands lie at or near their edges, and where its own levels pointed to a narrower gap. So a place that symmetry doesn't fix is usually taken from those bands, and is only rough.", "The change that spin–orbit coupling makes to the gap is from HSE06 made self-consistent with it.", "Coordinates of k are in the reciprocal axes of the conventional cell."], "values": {"band_gap_eV": 4.48, "gap_type": "indirect", "valence_top_at": "near k = (0.19, 0, 1.19)", "conduction_bottom_at": "zone-boundary point k = (0, 0.5, 1)", "least_direct_gap_eV": 4.52, "least_direct_gap_at": "near k = (0.4, 0, 1)", "band_gap_with_spin_orbit_eV": 4.44, "least_direct_gap_with_spin_orbit_eV": 4.48}, "structure": {"cell": {"a": 5.733, "c": 27.614}, "sites": [["Ba", "3a", 0, 0, 0], ["Ba", "3a", 0, 0, 0.158], ["Ba", "3a", 0, 0, 0.5793], ["La", "3a", 0, 0, 0.4293], ["In", "3a", 0, 0, 0.2892], ["W", "3a", 0, 0, 0.7119], ["W", "3a", 0, 0, 0.8657], ["O", "9b", 0.1577, 0.8423, 0.9093], ["O", "9b", 0.161, 0.839, 0.7457], ["O", "9b", 0.1711, 0.8289, 0.4969], ["O", "9b", 0.1738, 0.8262, 0.3343]], "relaxed_in": "r²SCAN", "starting_structure": "a calculated one from the Materials Project"}, "ground_state": {"method": "r²SCAN", "program": "dft", "energy_above_hull_meV_per_atom": 50, "band_gap_eV": 3.4, "band_gap_with_spin_orbit_eV": 3.37, "magnetic_order": "none"}, "notes_on_the_results": {"on_the_method": {"known_error": "In our tests on 35 oxides of early transition metals to which it gave over 4 eV, HSE06's gap was always wider than the measured one, mostly an edge of absorption, by 1.0 eV on average."}}, "run_times": {"this_property": ["HSE06 single point with band energies, 2 runs (19 atoms): 23 s (16 k-points, bands at 3 k-points) and 32 s (25 k-points, bands at 6 k-points) on 16 vCPUs (AMD EPYC).", "HSE06+SOC single point with band energies (19 atoms, 16 k-points, bands at 3 k-points): 3.2 min on 16 vCPUs (AMD EPYC).", "Together these used 66 vCPU-minutes."]}}